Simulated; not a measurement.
{"formula": "RbSr2Cr2F11", "space_group": "I4/mmm", "property": "relaxed structure and formation energy", "method": {"name": "r²SCAN+U (U = 1 eV on Cr)", "program": "dft", "known_error": "On oxides and halides with a U in our tests, it missed measured formation enthalpies by 0.03 eV per atom and volumes by 1% on average. Its competing phases and elements may have used any of our builds. Put on one zero, their energies agreed within 0.13 meV per atom in nine of ten, but about one magnetic run in fifty ended in another state."}, "notes": ["A learned potential took the relaxation's first steps, and DFT finished it. No distortion of lower symmetry was looked for, except any that an order of spins or orbitals brings, so the crystal may be unstable against one.", "The hull is built from a list of measured and predicted phases of these elements, in the same method. Most of those were relaxed by a learned potential and then loosely by DFT, which in a few left the potential's cell as it was.", "The energies of the metals with a U, and of O₂, F₂ and Cl₂, each have a shift that is fitted to measured formation enthalpies.", "In our tests on fluorides of Cr and Co, the method favoured the metal's higher valence by about 0.2 eV per metal atom, which bears on the energy above the hull.", "A label such as F1 counts that element's sites, in the structure's order.", "The formation energy is relative to bcc Rb, fcc Sr (ferromagnetic in r²SCAN, unlike the real metal; the moments lower that metal by about 8 meV per Sr atom), Cr's fitted energy and F₂'s fitted energy.", "Our list of phases has no other structure of this formula, so none was compared.", "In our tests on five chlorides and bromides, the gap in r²SCAN with a U was up to 1.5 eV too narrow. We have tested no fluoride, whose gap may be several eV too narrow.", "r²SCAN+U can choose the wrong magnetic order, or give one to a crystal that really has none."], "structure": {"cell": {"a": 5.726, "c": 14.971}, "sites": [["Rb", "2a", 0, 0, 0], ["Sr", "4d", 0, 0.5, 0.25], ["Cr", "4e", 0, 0, 0.3727], ["F", "2b", 0, 0, 0.5], ["F", "4e", 0, 0, 0.2472], ["F", "16m", 0.2343, 0.2343, 0.3624]], "relaxed_in": "r²SCAN+U (U = 1 eV on Cr)", "before_relaxation": {"source": "a calculated one, made by putting other elements into a structure from the Materials Project or the Crystallography Open Database and relaxing it with the learned potential PET-OMat", "space_group": "I4/mmm", "cell": {"a": 5.879, "c": 15.088}, "sites": [["Rb", "2a", 0, 0, 0], ["Sr", "4d", 0, 0.5, 0.25], ["Cr", "4e", 0, 0, 0.3714], ["F", "2b", 0, 0, 0.5], ["F", "4e", 0, 0, 0.2449], ["F", "16m", 0.2325, 0.2325, 0.3612]]}}, "values": {"formation_energy_eV_per_atom": -3.525, "energy_above_hull_meV_per_atom": 4, "band_gap_eV": 4.18, "gap_is_direct": false, "least_direct_gap_eV": 4.24, "density_g_per_cm3": 3.88, "volume_Å3_per_atom": 15.34, "magnetic_order": "antiferromagnetic", "kind_of_order_is_decided_in_this_method": true, "net_moment_μB_per_formula_unit": 0.0, "dimensions_of_bonding": 3, "is_polar": false, "nearest_neighbours_Å": {"Cr–F": 1.88, "Sr–F": 2.64, "Rb–F": 2.98}, "neighbours": {"Rb": "8 F at 2.98 Å [distorted RbF₈ cube]", "Sr": "12 F (8 at 2.64 and 4 at 2.86 Å) [SrF₁₂ cuboctahedron]", "Cr": "6 F (1 at 1.88, 4 at 1.90 and 1 at 1.91 Å) [CrF₆ octahedron, angles 85 to 95°]", "F1": "2 Cr at 1.91 Å (180° apart)", "F2": "1 Cr at 1.88 Å and 4 Sr at 2.86 Å", "F3": "1 Cr at 1.90 Å, 2 Sr at 2.64 Å and 1 Rb at 2.98 Å"}, "shortest_distances_of_other_pairs_Å": {"Sr–Cr": 3.4, "Cr–Cr": 3.81}, "lowest_mixture_of_other_formulas": [{"formula": "SrCrF5", "space_group": "P2_12_12_1", "share_of_atoms": 0.656, "formation_energy_eV_per_atom": -3.578, "structure_is_by_analogy": true}, {"formula": "Rb2CrF5", "space_group": "Pnma", "share_of_atoms": 0.25, "formation_energy_eV_per_atom": -3.13, "structure_is_from": "the Materials Project"}, {"formula": "SrF2", "space_group": "Fm-3m", "share_of_atoms": 0.094, "formation_energy_eV_per_atom": -4.254, "structure_is_from": "the Materials Project"}], "energy_above_that_mixture_meV_per_atom": 4}, "notes_on_the_results": {"notes": ["Through its 12 F, Sr shares faces with 4 Sr and 4 Cr, and corners with 4 Sr. Through its 6 F, Cr shares faces with 4 Sr, and a corner with 1 Cr (Cr–F–Cr 180°). That count leaves out Rb.", "Occupations of the d shells' natural orbitals, out of 1 for each spin, with U = 1 eV on Cr: Cr, majority 0.98 × 3, 0.25, 0.24 and minority 0.20 × 2, 0.09 × 3.", "The band gap is indirect, from the zone-boundary point k = (0.5, 0.5, 0) to the zone-boundary point k = (0, 0, 1). The least direct gap lies at the zone-boundary point k = (0, 0, 1). Here k is in the reciprocal axes of the conventional cell."]}, "run_times": {"relaxation_and_ground_state": ["The learned potential PET-OMat, first guess at the structure, which DFT may not use (16 atoms): 11 s on 4 vCPUs (AMD EPYC).", "r²SCAN+U single point, 12 runs (spin-polarised): from 7 s (16 atoms, 4×4×4 k-mesh, light settings) to 1.8 min (32 atoms, 32 k-points, light settings) on 4 vCPUs, summing to 4.3 min.", "r²SCAN+U relaxation, 2 runs (16 atoms, 32 k-points, spin-polarised): 13 s (6 steps) and 39 s (4 steps) on 4 vCPUs (Intel Xeon).", "r²SCAN+U single point (16 atoms, 32 k-points, light settings): 21 s on 4 vCPUs (AMD EPYC).", "r²SCAN+U single point with band energies, 2 runs (16 atoms, 147 k-points, spin-polarised): 43 s (bands at 41 k-points) and 44 s (bands at 15 k-points) on 4 vCPUs (Intel Xeon).", "Together these used 29 vCPU-minutes."]}}